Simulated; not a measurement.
{"formula": "Y2RuO6", "space_group": "P2_1/c", "property": "band gap and magnetic moments under pressure", "method": {"name": "r²SCAN, from cells of slightly less and more volume with the shape and atoms relaxed, at 0 K", "program": "dft", "known_error": "In our tests of r²SCAN on nine mostly stiff crystals without moments, the gap's dE/d ln V was on average 1.0 eV from the measured one and its dE/dP 7 meV per GPa, though a soft crystal's error per GPa can be many times that, and those tests say nothing of a magnet's slopes."}, "notes": ["The remaining notes are on the crystal's structure and ground state.", "r²SCAN can choose the wrong magnetic order, or give one to a crystal that really has none."], "caution": "Some of these results are doubtful; see the notes after them.", "structure": {"cell": {"a": 5.336, "b": 5.832, "c": 8.641, "beta": 121.14}, "sites": [["Y", "4e", 0.3015, 0.0948, 0.7595], ["Ru", "2a", 0, 0, 0], ["O", "4e", 0.083, 0.0592, 0.2358], ["O", "4e", 0.2207, 0.7245, 0.0792], ["O", "4e", 0.3561, 0.1647, 0.056]], "relaxed_in": "r²SCAN", "starting_structure": "a calculated one from the Alexandria database"}, "values": {"gap_slope_with_pressure_meV_per_GPa": -13.3, "gap_slope_with_log_volume_eV": 0.91, "least_direct_gap_slope_with_log_volume_eV": 1.31, "log_moment_slope_with_log_volume": 0.23, "hydrostatic_bulk_modulus_GPa": 68.3}, "ground_state": {"method": "r²SCAN", "program": "dft", "energy_above_hull_meV_per_atom": 85, "band_gap_eV": 0.12, "magnetic_order": "antiferromagnetic"}, "notes_on_the_results": {"notes": ["With 1% less and more volume (steps of 0.01 in ln V), and the shape and atoms relaxed, in the same magnetic order, the pressure changes by +0.72 and −0.65 GPa, which is a bulk modulus of 68.3 GPa. Each 1% of volume changes a by 0.39%, b by −0.21% and c by 0.54%, and the angles too.", "The r²SCAN gap changes by −9 meV when squeezed and by +9 meV when stretched, so dE/d ln V is 0.91 eV and dE/dP is −13.3 meV per GPa.", "The least direct gap changes by −15 meV when squeezed and by +12 meV when stretched, so its dE/d ln V is 1.31 eV and its dE/dP is −19.2 meV per GPa.", "The integral of the spin density's size, which is 0.24 μB per atom, changes by −0.23% when squeezed and by +0.22% when stretched, so d ln m/d ln V is 0.23.", "A slope of under 1 eV in the volume is within the method's error, so even its sign is unsure.", "The remaining notes are on the crystal's structure and ground state.", "Without a U, the gap in r²SCAN of a compound with moments on an open d shell can be several times too narrow.", "The ground state leaves out spin–orbit coupling, which is strong on Ru, and can change or remove the moments, and with them the order and any gap."]}, "run_times": {"this_property": ["r²SCAN relaxation in a fixed cell, 7 runs (36 atoms, 96 k-points, spin-polarised): from 43 s (2 steps) to 74 s (6 steps) on 16 vCPUs (AMD EPYC), summing to 7.3 min.", "r²SCAN single point with band energies, 3 runs (36 atoms, 96 k-points, spin-polarised): from 52 s (bands at 99 k-points) to 88 s (bands at 103 k-points) on 16 vCPUs (AMD EPYC), summing to 3.5 min.", "Together these used 2.9 vCPU-hours."]}}